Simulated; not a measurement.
{"material": "amorphous SiO₂/largely crystalline HfO₂ with an oxide layer of 75% La and 25% Lu", "family": "dipole layers between amorphous silica and largely crystalline hafnia", "design": {"dopant": "Lu", "codopant": "La", "share": 75}, "added_cations_1e14_per_cm2": {"La": 5.44, "Lu": 1.81}, "method": "Learned potentials made this structure. NEP89 quenched the two films, and PET-MAD relaxed them, and then, with every mass set to 25 u, melted the middle of the stack at 5000 K, held it at 3200 K for 4.5 ps, cooled it to 1400 K in 9 ps and then to 100 K, and relaxed it. r²SCAN at 500 eV (PAW, Γ point, dipole correction) then relaxed it for up to 12 steps, towards 0.12 eV/Å. Atoms tagged 0 stayed where the potentials put them, and those tagged 2 moved as one body. The undoped stacks' and crystalline oxides' values were calculated beforehand in the DFT code, with the same PAW files. A threshold shift is the vacuum step of a blank, which is the same stack with a layer of HfO₂, less this stack's.", "check_against_measurements": "This method missed its check: for six elements, differences between mean shifts were 0.32 V off, where 0.25 was allowed and predicting no change gives 0.44. That supports a large change's direction, and not its size. The other quantities are unchecked. No measured shift was compared for Lu.", "limits": "There is no silicon channel, gate metal or fixed charge, and the layer was put at the interface by hand. The potentials have no explicit long-range electrostatics. PET-MAD's energies favour large dipoles more than r²SCAN's do, so it probably exaggerates differences between layers. The slab's free faces can set its gap. The melt's height is fixed by an assumed volume for each oxide, which the added thickness mostly repeats.", "note": "This is one small glass. Its step scatters from glass to glass by 0.6 to 1.2 V, depending on the layer, so only the mean of many is a prediction. A state's shares are as the DFT code divides it among the atoms, and another division would give other shares.", "zero_of_the_shifts": "The blank only adds HfO₂ to HfO₂, which should shift nothing, yet its vacuum step lies 0.26 ± 0.05 V from that of the stack with no layer, for an unknown cause. So the zero of these shifts is unsure by about that much, and those from the blank were mostly more negative than the measured ones.", "threshold_shift_of_all_cells_V": {"mean": -0.518, "standard_error": 0.065, "cells": 128, "mean_from_the_stack_with_no_layer": -0.254}, "r2SCAN": {"vacuum_step_hafnia_less_silica_eV": 0.05, "slab_gap_eV": 3.894, "highest_filled_state_shares": {"O": 0.95, "Si": 0.0, "Hf": 0.05, "La": 0.0, "Lu": 0.0}, "lowest_empty_state_shares": {"O": 0.63, "Si": 0.18, "Hf": 0.01, "La": 0.12, "Lu": 0.06}, "threshold_shift_V": -1.402, "largest_force_left_eV_per_angstrom": 0.061, "dopants": {"La": {"effective_coordination_number": 5.54, "oxygen_bond_angstrom": 2.462, "share_of_its_oxygens_on_Si": 0.36, "share_of_its_oxygens_on_Hf": 0.68}, "Lu": {"effective_coordination_number": 4.12, "oxygen_bond_angstrom": 2.123, "share_of_its_oxygens_on_Si": 0.75, "share_of_its_oxygens_on_Hf": 0.0}}, "Si_O_Si_bridges": 42, "oxygens_on_one_Si": 12, "O_O_bonds": 0}, "structure_from_the_learned_potentials": {"cell_angstrom": [10.5, 10.5, 29.0], "elements": "O O O O Si O O Si O Si O Si O O O O O Si Si O O Si Si Si O Si O O O Si O O O Si Si O O O Si O Si O O Si O Si O O Si O O O O O Si O O O O O O Si O Si Si O O O Si O O Si O O Hf O O O O O Hf O Hf Hf O O O Hf Hf O Hf Hf O O Hf Hf O O O O O O O O O Hf O O Hf Hf O O O O O O O Hf O O O Hf Hf Hf O Hf Hf O O O Hf O O O Hf O O O Hf O Hf O Hf O La O O O Lu O La O O O O O La La La O O O La Lu", "tags": "11101010110011101010101001111111010100000111000000000001100111001111000111221212221211212222211111112212122121221211212111211122221221122111212211111111111111111111", "positions_angstrom": [[2.354, 5.531, 11.455], [7.582, 7.896, 9.82], [10.301, 4.12, 10.623], [5.884, 2.443, 5.389], [2.314, 0.12, 10.793], [0.564, 1.267, 5.304], [8.263, 4.202, 13.53], [8.22, 1.629, 8.189], [3.643, 9.969, 11.455], [3.007, 6.044, 10.097], [4.979, 0.571, 7.154], [3.121, 4.092, 7.571], [6.002, 8.799, 11.605], [1.278, 9.619, 9.957], [9.968, 0.829, 13.866], [8.508, 2.124, 5.149], [9.649, 1.927, 11.786], [9.2, 8.319, 5.766], [1.86, 8.568, 8.819], [8.0, 7.351, 5.16], [5.551, 0.447, 9.934], [5.835, 0.018, 8.407], [7.251, 7.755, 11.415], [1.862, 1.843, 8.666], [3.276, 1.653, 5.52], [4.558, 7.988, 8.776], [8.444, 2.205, 9.662], [3.207, 4.88, 8.988], [10.362, 6.604, 12.732], [9.386, 7.642, 13.547], [9.141, 6.17, 9.082], [1.753, 7.072, 9.549], [7.012, 6.582, 7.437], [6.822, 6.897, 15.241], [3.934, 6.487, 6.058], [3.384, 9.093, 8.886], [9.583, 1.3, 7.385], [5.411, 6.386, 5.364], [4.66, 1.943, 6.338], [0.157, 7.94, 5.117], [6.974, 6.236, 5.836], [1.54, 0.751, 12.068], [2.884, 1.386, 9.86], [9.853, 2.641, 10.345], [1.915, 0.639, 7.574], [9.534, 1.0, 5.782], [1.792, 3.168, 7.703], [2.84, 7.321, 5.199], [8.152, 7.243, 8.397], [7.395, 0.229, 8.001], [2.162, 9.77, 5.313], [4.149, 7.168, 7.5], [7.429, 4.682, 5.517], [3.195, 5.057, 6.283], [1.643, 8.293, 5.696], [5.671, 0.808, 12.526], [4.37, 6.969, 10.046], [9.048, 9.944, 5.515], [7.467, 2.858, 7.431], [7.013, 6.211, 11.951], [5.926, 3.695, 12.637], [5.271, 10.238, 11.408], [4.41, 3.12, 7.428], [1.981, 0.748, 5.929], [6.88, 4.935, 13.057], [0.498, 1.868, 9.518], [5.807, 8.889, 8.398], [0.528, 5.506, 15.339], [7.337, 3.072, 5.823], [9.196, 7.953, 7.369], [1.437, 8.235, 7.293], [0.371, 1.619, 12.824], [8.678, 2.465, 17.801], [10.166, 8.623, 14.56], [2.282, 0.474, 23.455], [0.53, 6.873, 23.88], [7.408, 8.429, 20.186], [2.285, 9.721, 21.871], [7.749, 0.281, 19.218], [5.783, 9.728, 21.868], [9.281, 0.475, 23.453], [5.782, 7.201, 22.068], [9.358, 9.246, 19.468], [5.782, 0.478, 23.452], [7.745, 5.353, 19.667], [3.616, 1.511, 14.88], [5.782, 1.951, 22.062], [9.227, 1.928, 19.622], [7.533, 8.315, 22.351], [7.533, 4.432, 23.825], [5.782, 5.727, 23.456], [0.534, 3.06, 22.353], [4.033, 4.432, 23.828], [0.124, 0.454, 19.639], [7.076, 6.953, 18.667], [10.105, 10.338, 15.705], [3.922, 8.348, 20.252], [0.245, 1.894, 16.109], [9.85, 9.366, 17.479], [8.068, 0.432, 15.745], [0.532, 4.43, 23.825], [9.283, 7.196, 22.059], [0.61, 8.552, 20.256], [7.535, 6.875, 23.878], [1.371, 6.075, 19.235], [7.533, 3.065, 22.351], [2.282, 7.193, 22.065], [9.181, 7.269, 18.775], [4.031, 8.313, 22.355], [9.969, 5.299, 19.669], [7.533, 9.683, 23.826], [0.531, 9.68, 23.822], [7.524, 2.854, 20.312], [2.282, 1.944, 22.064], [4.074, 0.398, 20.024], [5.697, 8.463, 18.214], [4.03, 6.873, 23.883], [6.031, 4.181, 19.799], [9.283, 1.946, 22.064], [5.775, 3.117, 18.076], [4.21, 3.242, 20.205], [2.162, 1.518, 16.246], [4.032, 3.064, 22.353], [3.239, 6.825, 19.036], [5.193, 5.902, 19.107], [2.146, 9.928, 19.718], [2.282, 5.724, 23.457], [5.782, 4.479, 21.87], [4.032, 1.624, 23.879], [4.034, 9.682, 23.829], [4.077, 1.978, 18.674], [7.531, 1.625, 23.877], [9.28, 9.724, 21.868], [9.887, 5.015, 17.766], [5.823, 9.847, 19.655], [9.283, 4.473, 21.867], [0.532, 1.622, 23.883], [0.063, 3.364, 20.058], [7.067, 1.538, 17.078], [8.304, 6.964, 14.579], [9.282, 5.726, 23.451], [1.686, 10.089, 15.823], [0.533, 8.31, 22.35], [2.284, 4.472, 21.872], [0.498, 7.112, 17.038], [3.155, 3.083, 17.226], [5.374, 0.528, 17.778], [6.144, 5.649, 14.382], [10.461, 6.111, 10.606], [2.473, 0.778, 18.133], [7.559, 1.814, 13.552], [7.024, 6.279, 16.746], [6.761, 2.763, 15.555], [5.816, 8.134, 15.244], [2.414, 8.556, 18.231], [3.348, 4.465, 14.258], [9.421, 3.891, 15.895], [3.821, 2.585, 12.992], [4.596, 4.596, 16.168], [3.458, 6.596, 17.034], [1.121, 2.963, 13.323], [8.497, 8.332, 12.32], [4.124, 9.024, 16.484], [1.461, 5.08, 13.527]]}, "structure_after_r2SCAN": {"cell_angstrom": [10.5, 10.5, 29.0], "elements": "O O O O Si O O Si O Si O Si O O O O O Si Si O O Si Si Si O Si O O O Si O O O Si Si O O O Si O Si O O Si O Si O O Si O O O O O Si O O O O O O Si O Si Si O O O Si O O Si O O Hf O O O O O Hf O Hf Hf O O O Hf Hf O Hf Hf O O Hf Hf O O O O O O O O O Hf O O Hf Hf O O O O O O O Hf O O O Hf Hf Hf O Hf Hf O O O Hf O O O Hf O O O Hf O Hf O Hf O La O O O Lu O La O O O O O La La La O O O La Lu", "tags": "11101010110011101010101001111111010100000111000000000001100111001111000111221212221211212222211111112212122121221211212111211122221221122111212211111111111111111111", "positions_angstrom": [[2.404, 5.56, 11.435], [7.654, 8.011, 9.767], [10.451, 4.161, 10.359], [5.884, 2.443, 5.389], [2.349, 0.162, 10.792], [0.564, 1.267, 5.304], [8.34, 4.353, 13.419], [8.22, 1.629, 8.189], [3.681, 10.012, 11.454], [3.03, 6.067, 10.074], [4.979, 0.571, 7.154], [3.121, 4.092, 7.571], [6.059, 8.866, 11.571], [1.315, 9.641, 9.964], [10.001, 0.955, 13.759], [8.508, 2.124, 5.149], [9.717, 2.14, 11.754], [9.2, 8.319, 5.766], [1.874, 8.602, 8.814], [8.0, 7.351, 5.16], [5.565, 0.481, 9.919], [5.835, 0.018, 8.407], [7.336, 7.868, 11.363], [1.862, 1.843, 8.666], [3.276, 1.653, 5.52], [4.562, 8.002, 8.763], [8.468, 2.239, 9.643], [3.225, 4.894, 8.975], [10.468, 6.737, 12.68], [9.498, 7.796, 13.47], [9.106, 6.15, 9.08], [1.777, 7.097, 9.532], [7.012, 6.582, 7.437], [6.887, 7.097, 15.089], [3.934, 6.487, 6.058], [3.398, 9.117, 8.85], [9.583, 1.3, 7.385], [5.411, 6.386, 5.364], [4.66, 1.943, 6.338], [0.157, 7.94, 5.117], [6.974, 6.236, 5.836], [1.57, 0.821, 12.04], [2.912, 1.416, 9.836], [9.902, 2.696, 10.258], [1.915, 0.639, 7.574], [9.534, 1.0, 5.782], [1.792, 3.168, 7.703], [2.84, 7.321, 5.199], [8.152, 7.243, 8.397], [7.395, 0.229, 8.001], [2.162, 9.77, 5.313], [4.149, 7.168, 7.5], [7.429, 4.682, 5.517], [3.195, 5.057, 6.283], [1.643, 8.293, 5.696], [5.723, 0.875, 12.505], [4.388, 6.995, 10.035], [9.048, 9.944, 5.515], [7.467, 2.858, 7.431], [7.122, 6.311, 11.838], [5.986, 3.83, 12.533], [5.309, 10.297, 11.405], [4.41, 3.12, 7.428], [1.981, 0.748, 5.929], [6.948, 5.059, 12.959], [0.496, 1.794, 9.498], [5.812, 8.893, 8.387], [0.61, 5.686, 15.26], [7.337, 3.072, 5.823], [9.196, 7.953, 7.369], [1.437, 8.235, 7.293], [0.438, 1.759, 12.765], [8.769, 2.722, 17.68], [10.27, 8.792, 14.469], [2.371, 0.739, 23.306], [0.619, 7.138, 23.73], [7.466, 8.689, 20.028], [2.374, 9.986, 21.721], [7.828, 0.546, 19.047], [5.872, 9.993, 21.718], [9.37, 0.741, 23.304], [5.872, 7.466, 21.919], [9.417, 9.5, 19.343], [5.871, 0.743, 23.302], [7.804, 5.645, 19.569], [3.736, 1.512, 14.853], [5.871, 2.216, 21.912], [9.309, 2.193, 19.504], [7.622, 8.58, 22.202], [7.622, 4.698, 23.675], [5.871, 5.993, 23.306], [0.623, 3.326, 22.204], [4.122, 4.697, 23.678], [0.21, 0.718, 19.515], [7.161, 7.214, 18.512], [10.192, 10.542, 15.613], [4.116, 8.59, 20.105], [0.284, 2.115, 15.955], [9.947, 9.616, 17.377], [8.133, 0.641, 15.657], [0.621, 4.696, 23.675], [9.372, 7.461, 21.909], [0.687, 8.811, 20.103], [7.624, 7.14, 23.728], [1.474, 6.368, 19.07], [7.622, 3.33, 22.201], [2.371, 7.459, 21.915], [9.242, 7.537, 18.626], [4.12, 8.578, 22.205], [10.045, 5.589, 19.56], [7.622, 9.948, 23.676], [0.62, 9.945, 23.672], [7.61, 3.131, 20.163], [2.371, 2.209, 21.914], [4.116, 0.657, 19.888], [5.758, 8.686, 18.032], [4.119, 7.139, 23.734], [6.112, 4.444, 19.662], [9.372, 2.212, 21.914], [5.872, 3.342, 17.954], [4.296, 3.503, 20.061], [2.208, 1.785, 16.146], [4.121, 3.329, 22.203], [3.345, 7.129, 18.862], [5.247, 6.11, 18.857], [2.166, 10.238, 19.58], [2.371, 5.989, 23.307], [5.871, 4.744, 21.72], [4.121, 1.889, 23.73], [4.123, 9.947, 23.679], [4.155, 2.233, 18.542], [7.62, 1.89, 23.727], [9.369, 9.989, 21.718], [9.931, 5.294, 17.669], [5.829, 10.048, 19.51], [9.372, 4.738, 21.717], [0.621, 1.887, 23.733], [0.133, 3.642, 19.902], [7.162, 1.745, 17.016], [8.393, 7.126, 14.476], [9.371, 5.992, 23.301], [1.734, 10.336, 15.737], [0.622, 8.575, 22.201], [2.374, 4.738, 21.722], [0.619, 7.341, 16.92], [3.255, 3.336, 17.068], [5.431, 0.753, 17.666], [6.214, 5.829, 14.249], [10.47, 6.145, 10.585], [2.496, 1.09, 18.017], [7.634, 1.928, 13.534], [7.068, 6.485, 16.598], [6.878, 2.973, 15.469], [5.901, 8.345, 15.048], [2.548, 8.878, 18.108], [3.462, 4.554, 14.23], [9.416, 4.16, 15.815], [3.939, 2.674, 12.992], [4.719, 4.901, 16.164], [3.467, 6.89, 16.852], [1.249, 3.065, 13.267], [8.602, 8.459, 12.225], [4.202, 9.36, 16.272], [1.601, 5.192, 13.516]]}, "run_times": ["melt and quench of 2 cells with the learned potential PET-MAD, 64 runs (164 atoms): 2,238 to 6,788 s each on 4 vCPUs (AMD EPYC, Intel Xeon).", "r²SCAN relaxation, 128 runs (164 atoms): 142 to 1,430 s each on 16 vCPUs (AMD EPYC, Intel Xeon).", "HSE06 single point, 4 runs (164 atoms): 454 to 847 s each on 16 vCPUs (AMD EPYC, Intel Xeon)."]}